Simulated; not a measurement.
{"material": "amorphous Si₀.₇Nd₀.₃O₁.₈₅ on GaN", "family": "amorphous insulators on GaN and silicon carbide", "design": {"channel": "GaN", "host": "Si", "guest": "Nd", "share": 0.3, "nitrogen": 0}, "what": "one periodic stack of amorphous Si₀.₇Nd₀.₃O₁.₈₅ and GaN(0001), with two interfaces", "formula": "Ga120Nd12H18N120O83Si28", "method": "Quenched from the melt with the learned potential PET-MAD, and partly relaxed in r²SCAN (our DFT code) with the channel's inner planes held. The barriers use this stack's line-up, HSE06 edges for the channel, and dielectric-dependent PBE0 edges for the vibrating glass. The channel is two mirrored halves, whose backs are capped with hydrogen and face each other across a gap.", "check_against_measurements": {"summary": "Barriers for holes were compared with 18 photoemission values from three groups, mostly of simple oxides on GaN. A change of insulator within one group's values was 0.63 eV off, against 1.03 eV for predicting no change, but among the metal oxides alone it was hardly better than predicting no change. Barriers for electrons failed the same check (1.6 eV off, no better than no change), and oxynitrides, the interface's own dipole and the other properties are unchecked.", "properties": {"barrier for holes": {"bar": "missed, with an error in a change of 0.63 eV, where 0.5 was allowed and predicting no change gives 1.03", "least_change_taken_as_resolved": "0.65 eV"}}, "failed": {"barrier for electrons": "an error in a change of 1.63 eV, against a bar of 0.50 and 1.60 for predicting no change"}}, "known_limit": "Against 12 measured cases on GaN and SiC, ten of this method's conduction edges were within about 0.8 eV, as often high as low. MgO's was about 3 eV too low, and that of an oxide of Al and Ti 1.5 eV too high. So a change in the barrier for electrons between insulators was no better than predicting none. Where our DFT code holds a lanthanide's 4f shell in the core, it uses pslibrary's PAW files with an added f projector. That projector was set by agreement with VASP, so a repeat in VASP isn't wholly independent.", "caveats": ["The learned potential treated Nd as La. DFT has Nd with its 4f shell in the core, so the edges leave out any 4f levels.", "By our own rule, a cell is partly crystallised if its cations' strongest Bragg peak is over half a perfect crystal's. Glassy ones have 0.15 to 0.4 of it, and some lie between.", "The hybrid's gaps of these glasses can miss those of real films by about 2 eV either way. Silica's is 9.9 eV against a measured 8.9 (Afanas'ev and Stesmans, 2000), and MgO's barriers on GaN are 2.3 eV for holes and 0.1 for electrons, against a measured 1.2 and 2.8 (Supardan and colleagues, 2019)."], "against_photoemission": "This very pair wasn't compared. In the check's SiO₂ on GaN, the barrier for holes is within 0.1 eV of the median of 2 series of measurements (whose values span 1.2 eV). This design may miss by another amount.", "quench_ps": 13.8, "partly_crystallised": false, "strongest_bragg_peak_of_the_cations": 0.273, "barriers_ev": {"electrons": 3.458, "holes": 1.181}, "r2scan_gap_at_one_k_point_ev": 2.132, "largest_force_left_ev_angstrom": 0.135, "structure_from_learned_potential": {"lattice_angstrom": [[9.567, 5.524, 0.0], [-9.567, 5.524, 0.0], [0.0, 0.0, 47.803]], "sites_fractional": [["Ga", 0.996, 0.4978, 0.586], ["Ga", 0.1656, 0.8322, 0.5884], ["Ga", 0.0046, 0.0029, 0.5891], ["Ga", 0.1704, 0.3337, 0.5855], ["Ga", 0.3361, 0.6681, 0.5794], ["Ga", 0.3357, 0.1626, 0.5846], ["Ga", 0.507, 0.496, 0.5854], ["Ga", 0.6588, 0.822, 0.59], ["Ga", 0.5005, 0.9991, 0.588], ["Ga", 0.6657, 0.331, 0.5861], ["Ga", 0.8338, 0.6677, 0.5837], ["Ga", 0.8328, 0.1673, 0.5876], ["N", 0.1656, 0.6634, 0.5738], ["N", 0.3317, 0.9929, 0.5734], ["N", 0.1675, 0.1675, 0.5726], ["N", 0.3379, 0.5005, 0.5737], ["N", 0.5033, 0.8328, 0.5728], ["N", 0.5008, 0.3291, 0.5721], ["N", 0.6671, 0.6672, 0.5724], ["N", 0.8299, 0.9948, 0.5772], ["N", 0.666, 0.1631, 0.573], ["N", 0.8334, 0.4985, 0.572], ["N", 0.0042, 0.8389, 0.5734], ["N", 0.0047, 0.3356, 0.5736], ["Ga", 0.1646, 0.6666, 0.5319], ["Ga", 0.3332, 0.9984, 0.5328], ["Ga", 0.1662, 0.1658, 0.5323], ["Ga", 0.334, 0.4984, 0.5317], ["Ga", 0.5031, 0.8358, 0.532], ["Ga", 0.5006, 0.3325, 0.5319], ["Ga", 0.6669, 0.6678, 0.5322], ["Ga", 0.8329, 0.9988, 0.5342], ["Ga", 0.6665, 0.1661, 0.5328], ["Ga", 0.8327, 0.4993, 0.5319], ["Ga", 0.0015, 0.8354, 0.5328], ["Ga", 0.0003, 0.3334, 0.5325], ["N", 0.0, 0.5, 0.5192], ["N", 0.1667, 0.8333, 0.5192], ["N", 0.0, 0.0, 0.5192], ["N", 0.1667, 0.3333, 0.5192], ["N", 0.3333, 0.6667, 0.5192], ["N", 0.3333, 0.1667, 0.5192], ["N", 0.5, 0.5, 0.5192], ["N", 0.6667, 0.8333, 0.5192], ["N", 0.5, 0.0, 0.5192], ["N", 0.6667, 0.3333, 0.5192], ["N", 0.8333, 0.6667, 0.5192], ["N", 0.8333, 0.1667, 0.5192], ["Ga", 0.0, 0.5, 0.4783], ["Ga", 0.1667, 0.8333, 0.4783], ["Ga", 0.0, 0.0, 0.4783], ["Ga", 0.1667, 0.3333, 0.4783], ["Ga", 0.3333, 0.6667, 0.4783], ["Ga", 0.3333, 0.1667, 0.4783], ["Ga", 0.5, 0.5, 0.4783], ["Ga", 0.6667, 0.8333, 0.4783], ["Ga", 0.5, 0.0, 0.4783], ["Ga", 0.6667, 0.3333, 0.4783], ["Ga", 0.8333, 0.6667, 0.4783], ["Ga", 0.8333, 0.1667, 0.4783], ["N", 0.1667, 0.6667, 0.4649], ["N", 0.3333, 1.0, 0.4649], ["N", 0.1667, 0.1667, 0.4649], ["N", 0.3333, 0.5, 0.4649], ["N", 0.5, 0.8333, 0.4649], ["N", 0.5, 0.3333, 0.4649], ["N", 0.6667, 0.6667, 0.4649], ["N", 0.8333, 1.0, 0.4649], ["N", 0.6667, 0.1667, 0.4649], ["N", 0.8333, 0.5, 0.4649], ["N", 0.0, 0.8333, 0.4649], ["N", 1.0, 0.3333, 0.4649], ["Ga", 0.1667, 0.6667, 0.4239], ["Ga", 0.3333, 1.0, 0.4239], ["Ga", 0.1667, 0.1667, 0.4239], ["Ga", 0.3333, 0.5, 0.4239], ["Ga", 0.5, 0.8333, 0.4239], ["Ga", 0.5, 0.3333, 0.4239], ["Ga", 0.6667, 0.6667, 0.4239], ["Ga", 0.8333, 1.0, 0.4239], ["Ga", 0.6667, 0.1667, 0.4239], ["Ga", 0.8333, 0.5, 0.4239], ["Ga", 0.0, 0.8333, 0.4239], ["Ga", 1.0, 0.3333, 0.4239], ["N", 0.0, 0.5, 0.4106], ["N", 0.1667, 0.8333, 0.4106], ["N", 0.0, 0.0, 0.4106], ["N", 0.1667, 0.3333, 0.4106], ["N", 0.3333, 0.6667, 0.4106], ["N", 0.3333, 0.1667, 0.4106], ["N", 0.5, 0.5, 0.4106], ["N", 0.6667, 0.8333, 0.4106], ["N", 0.5, 0.0, 0.4106], ["N", 0.6667, 0.3333, 0.4106], ["N", 0.8333, 0.6667, 0.4106], ["N", 0.8333, 0.1667, 0.4106], ["Ga", 0.0, 0.5, 0.3696], ["Ga", 0.1667, 0.8333, 0.3696], ["Ga", 0.0, 0.0, 0.3696], ["Ga", 0.1667, 0.3333, 0.3696], ["Ga", 0.3333, 0.6667, 0.3696], ["Ga", 0.3333, 0.1667, 0.3696], ["Ga", 0.5, 0.5, 0.3696], ["Ga", 0.6667, 0.8333, 0.3696], ["Ga", 0.5, 0.0, 0.3696], ["Ga", 0.6667, 0.3333, 0.3696], ["Ga", 0.8333, 0.6667, 0.3696], ["Ga", 0.8333, 0.1667, 0.3696], ["N", 0.1667, 0.6667, 0.3562], ["N", 0.3333, 1.0, 0.3562], ["N", 0.1667, 0.1667, 0.3562], ["N", 0.3333, 0.5, 0.3562], ["N", 0.5, 0.8333, 0.3562], ["N", 0.5, 0.3333, 0.3562], ["N", 0.6667, 0.6667, 0.3562], ["N", 0.8333, 1.0, 0.3562], ["N", 0.6667, 0.1667, 0.3562], ["N", 0.8333, 0.5, 0.3562], ["N", 0.0, 0.8333, 0.3562], ["N", 1.0, 0.3333, 0.3562], ["H", 0.3333, 1.0, 0.3349], ["H", 0.1667, 0.1667, 0.3349], ["H", 0.3333, 0.5, 0.3349], ["H", 0.5, 0.8333, 0.3349], ["H", 0.6667, 0.6667, 0.3349], ["H", 0.6667, 0.1667, 0.3349], ["H", 0.8333, 0.5, 0.3349], ["H", 0.0, 0.8333, 0.3349], ["H", 1.0, 0.3333, 0.3349], ["Ga", 0.9983, 0.5007, 0.0008], ["Ga", 0.1633, 0.832, 0.0008], ["Ga", 0.0008, 0.999, 0.0003], ["Ga", 0.1634, 0.3323, 0.0016], ["Ga", 0.3368, 0.6708, 0.9987], ["Ga", 0.3322, 0.1662, 0.9988], ["Ga", 0.4937, 0.4972, 0.9984], ["Ga", 0.6658, 0.8361, 0.0004], ["Ga", 0.4999, 0.0016, 0.9995], ["Ga", 0.6656, 0.334, 0.0005], ["Ga", 0.8298, 0.6667, 0.0019], ["Ga", 0.8314, 0.1683, 0.0037], ["N", 0.1673, 0.6661, 0.0125], ["N", 0.3318, 0.0003, 0.0122], ["N", 0.1657, 0.1641, 0.0137], ["N", 0.3314, 0.5024, 0.013], ["N", 0.4998, 0.8358, 0.0141], ["N", 0.4987, 0.3333, 0.0128], ["N", 0.6598, 0.6649, 0.0125], ["N", 0.835, 0.0009, 0.0133], ["N", 0.6627, 0.1664, 0.0144], ["N", 0.832, 0.5012, 0.014], ["N", 0.9978, 0.8333, 0.0147], ["N", 0.0, 0.3357, 0.0146], ["Ga", 0.1674, 0.6665, 0.054], ["Ga", 0.3336, 0.0006, 0.0538], ["Ga", 0.1668, 0.1659, 0.0544], ["Ga", 0.3338, 0.5011, 0.054], ["Ga", 0.4997, 0.8336, 0.0544], ["Ga", 0.4997, 0.3334, 0.0539], ["Ga", 0.665, 0.666, 0.054], ["Ga", 0.8338, 0.9995, 0.0546], ["Ga", 0.6652, 0.1663, 0.0549], ["Ga", 0.8332, 0.5, 0.0547], ["Ga", 1.0, 0.8336, 0.0549], ["Ga", 0.0008, 0.3343, 0.0551], ["N", 0.0, 0.5, 0.0677], ["N", 0.1667, 0.8333, 0.0677], ["N", 0.0, 0.0, 0.0677], ["N", 0.1667, 0.3333, 0.0677], ["N", 0.3333, 0.6667, 0.0677], ["N", 0.3333, 0.1667, 0.0677], ["N", 0.5, 0.5, 0.0677], ["N", 0.6667, 0.8333, 0.0677], ["N", 0.5, 0.0, 0.0677], ["N", 0.6667, 0.3333, 0.0677], ["N", 0.8333, 0.6667, 0.0677], ["N", 0.8333, 0.1667, 0.0677], ["Ga", 0.0, 0.5, 0.1087], ["Ga", 0.1667, 0.8333, 0.1087], ["Ga", 0.0, 0.0, 0.1087], ["Ga", 0.1667, 0.3333, 0.1087], ["Ga", 0.3333, 0.6667, 0.1087], ["Ga", 0.3333, 0.1667, 0.1087], ["Ga", 0.5, 0.5, 0.1087], ["Ga", 0.6667, 0.8333, 0.1087], ["Ga", 0.5, 0.0, 0.1087], ["Ga", 0.6667, 0.3333, 0.1087], ["Ga", 0.8333, 0.6667, 0.1087], ["Ga", 0.8333, 0.1667, 0.1087], ["N", 0.1667, 0.6667, 0.1221], ["N", 0.3333, 1.0, 0.1221], ["N", 0.1667, 0.1667, 0.1221], ["N", 0.3333, 0.5, 0.1221], ["N", 0.5, 0.8333, 0.1221], ["N", 0.5, 0.3333, 0.1221], ["N", 0.6667, 0.6667, 0.1221], ["N", 0.8333, 1.0, 0.1221], ["N", 0.6667, 0.1667, 0.1221], ["N", 0.8333, 0.5, 0.1221], ["N", 0.0, 0.8333, 0.1221], ["N", 1.0, 0.3333, 0.1221], ["Ga", 0.1667, 0.6667, 0.163], ["Ga", 0.3333, 1.0, 0.163], ["Ga", 0.1667, 0.1667, 0.163], ["Ga", 0.3333, 0.5, 0.163], ["Ga", 0.5, 0.8333, 0.163], ["Ga", 0.5, 0.3333, 0.163], ["Ga", 0.6667, 0.6667, 0.163], ["Ga", 0.8333, 1.0, 0.163], ["Ga", 0.6667, 0.1667, 0.163], ["Ga", 0.8333, 0.5, 0.163], ["Ga", 0.0, 0.8333, 0.163], ["Ga", 1.0, 0.3333, 0.163], ["N", 0.0, 0.5, 0.1764], ["N", 0.1667, 0.8333, 0.1764], ["N", 0.0, 0.0, 0.1764], ["N", 0.1667, 0.3333, 0.1764], ["N", 0.3333, 0.6667, 0.1764], ["N", 0.3333, 0.1667, 0.1764], ["N", 0.5, 0.5, 0.1764], ["N", 0.6667, 0.8333, 0.1764], ["N", 0.5, 0.0, 0.1764], ["N", 0.6667, 0.3333, 0.1764], ["N", 0.8333, 0.6667, 0.1764], ["N", 0.8333, 0.1667, 0.1764], ["Ga", 0.0, 0.5, 0.2173], ["Ga", 0.1667, 0.8333, 0.2173], ["Ga", 0.0, 0.0, 0.2173], ["Ga", 0.1667, 0.3333, 0.2173], ["Ga", 0.3333, 0.6667, 0.2173], ["Ga", 0.3333, 0.1667, 0.2173], ["Ga", 0.5, 0.5, 0.2173], ["Ga", 0.6667, 0.8333, 0.2173], ["Ga", 0.5, 0.0, 0.2173], ["Ga", 0.6667, 0.3333, 0.2173], ["Ga", 0.8333, 0.6667, 0.2173], ["Ga", 0.8333, 0.1667, 0.2173], ["N", 0.1667, 0.6667, 0.2307], ["N", 0.3333, 1.0, 0.2307], ["N", 0.1667, 0.1667, 0.2307], ["N", 0.3333, 0.5, 0.2307], ["N", 0.5, 0.8333, 0.2307], ["N", 0.5, 0.3333, 0.2307], ["N", 0.6667, 0.6667, 0.2307], ["N", 0.8333, 1.0, 0.2307], ["N", 0.6667, 0.1667, 0.2307], ["N", 0.8333, 0.5, 0.2307], ["N", 0.0, 0.8333, 0.2307], ["N", 1.0, 0.3333, 0.2307], ["H", 0.3333, 1.0, 0.252], ["H", 0.1667, 0.1667, 0.252], ["H", 0.3333, 0.5, 0.252], ["H", 0.5, 0.8333, 0.252], ["H", 0.6667, 0.6667, 0.252], ["H", 0.6667, 0.1667, 0.252], ["H", 0.8333, 0.5, 0.252], ["H", 0.0, 0.8333, 0.252], ["H", 1.0, 0.3333, 0.252], ["O", 0.7725, 0.3455, 0.8592], ["O", 0.6862, 0.3282, 0.6236], ["Si", 0.0001, 0.1452, 0.8534], ["O", 0.2826, 0.3957, 0.8689], ["O", 0.2138, 0.3297, 0.6246], ["Si", 0.9708, 0.8813, 0.73], ["Si", 0.3019, 0.2862, 0.8498], ["O", 0.8689, 0.5183, 0.8975], ["O", 0.4017, 0.3792, 0.8247], ["O", 0.6605, 0.8731, 0.7517], ["Si", 0.3002, 0.821, 0.8757], ["O", 0.8501, 0.7654, 0.71], ["O", 0.4045, 0.4253, 0.7698], ["O", 0.2904, 0.8724, 0.9071], ["Si", 0.8215, 0.3344, 0.6369], ["Si", 0.9869, 0.8213, 0.9508], ["Nd", 0.0994, 0.6362, 0.9209], ["Si", 0.8037, 0.6446, 0.6861], ["O", 0.6581, 0.8672, 0.9622], ["O", 0.0495, 0.0489, 0.627], ["O", 0.5395, 0.4897, 0.6224], ["O", 0.3681, 0.7195, 0.8773], ["O", 0.3263, 0.1754, 0.7869], ["O", 0.8383, 0.6924, 0.9637], ["O", 0.1492, 0.7508, 0.7226], ["O", 0.143, 0.1822, 0.8363], ["Nd", 0.5043, 0.9691, 0.767], ["O", 0.342, 0.6769, 0.7205], ["Si", 0.5164, 0.7558, 0.891], ["O", 0.122, 0.9642, 0.714], ["O", 0.7772, 0.6367, 0.7903], ["O", 0.0603, 0.4876, 0.7149], ["Si", 0.9732, 0.6633, 0.6363], ["O", 0.5148, 0.3386, 0.7266], ["Si", 0.5662, 0.6124, 0.6434], ["O", 0.1271, 0.7727, 0.6251], ["O", 0.5322, 0.6286, 0.901], ["O", 0.3319, 0.1881, 0.9596], ["O", 0.9425, 0.6719, 0.669], ["O", 0.8289, 0.125, 0.7734], ["O", 0.5957, 0.7553, 0.6271], ["Si", 0.7497, 0.4781, 0.7852], ["O", 0.9335, 0.0008, 0.7391], ["Si", 0.7414, 0.3373, 0.8935], ["Nd", 0.2895, 0.2072, 0.7374], ["Nd", 0.8656, 0.0622, 0.9301], ["O", 0.6118, 0.3609, 0.9051], ["O", 0.8081, 0.8753, 0.9053], ["O", 0.838, 0.1964, 0.9653], ["O", 0.1405, 0.7274, 0.865], ["Si", 0.9128, 0.7967, 0.7898], ["O", 0.0157, 0.8166, 0.8149], ["O", 0.2784, 0.3012, 0.9174], ["Si", 0.8167, 0.9808, 0.7634], ["Si", 0.2442, 0.9135, 0.7133], ["O", 0.8493, 0.6737, 0.6212], ["O", 0.8603, 0.4564, 0.8032], ["O", 0.4895, 0.9619, 0.6243], ["O", 0.6935, 0.3342, 0.9623], ["Si", 0.8304, 0.3303, 0.952], ["O", 0.6963, 0.2453, 0.7187], ["O", 0.3962, 0.9562, 0.8567], ["O", 0.5436, 0.8675, 0.9167], ["O", 0.1861, 0.3365, 0.7236], ["Si", 0.1903, 0.3531, 0.8971], ["Si", 0.0772, 0.3566, 0.7048], ["Nd", 0.7089, 0.5979, 0.9173], ["Si", 0.785, 0.844, 0.8719], ["O", 0.2527, 0.2465, 0.6669], ["O", 0.9888, 0.9683, 0.9602], ["O", 0.9866, 0.8144, 0.759], ["O", 0.1398, 0.4062, 0.6727], ["O", 0.2741, 0.8204, 0.7934], ["O", 0.1496, 0.459, 0.9095], ["O", 0.1734, 0.5465, 0.8134], ["Si", 0.2031, 0.1692, 0.6359], ["O", 0.9797, 0.7779, 0.919], ["O", 0.4581, 0.4634, 0.96], ["O", 0.1218, 0.8145, 0.9632], ["O", 0.502, 0.9897, 0.9607], ["O", 0.9574, 0.5022, 0.6276], ["O", 0.904, 0.9774, 0.8548], ["Si", 0.4314, 0.3397, 0.7941], ["O", 0.9186, 0.2087, 0.8366], ["O", 0.6657, 0.0433, 0.6851], ["O", 0.6376, 0.8493, 0.8664], ["O", 0.7439, 0.4952, 0.7002], ["Nd", 0.2683, 0.9884, 0.8209], ["O", 0.864, 0.2274, 0.6236], ["Si", 0.1819, 0.6276, 0.7295], ["O", 0.4069, 0.5465, 0.6591], ["Nd", 0.419, 0.1269, 0.9086], ["O", 0.0415, 0.2012, 0.8868], ["O", 0.9715, 0.4751, 0.9617], ["O", 0.3689, 0.7107, 0.9604], ["Nd", 0.4934, 0.6311, 0.7453], ["O", 0.4142, 0.7079, 0.7804], ["O", 0.8312, 0.2979, 0.9189], ["Nd", 0.99, 0.349, 0.7949], ["Si", 0.2561, 0.666, 0.7906], ["O", 0.3252, 0.1533, 0.6225], ["O", 0.852, 0.9041, 0.7894], ["O", 0.9214, 0.2219, 0.7044], ["Nd", 0.47, 0.8778, 0.6649], ["O", 0.6775, 0.6475, 0.6688], ["O", 0.1714, 0.3115, 0.9638], ["O", 0.7818, 0.7007, 0.8654], ["O", 0.6227, 0.1519, 0.8912], ["Nd", 0.9141, 0.5995, 0.8491], ["Si", 0.2626, 0.3963, 0.6575], ["Si", 0.6747, 0.3786, 0.7244], ["O", 0.8118, 0.3195, 0.6701], ["Nd", 0.6523, 0.1025, 0.8462], ["O", 0.3521, 0.0108, 0.7375], ["Si", 0.5095, 0.8527, 0.9502], ["Si", 0.3125, 0.3226, 0.951], ["O", 0.5919, 0.3728, 0.7949], ["Si", 0.7705, 0.1997, 0.6942], ["O", 0.344, 0.1795, 0.8634], ["O", 0.5258, 0.0717, 0.8065], ["O", 0.1546, 0.5838, 0.7627], ["O", 0.3146, 0.9328, 0.6837], ["O", 0.7656, 0.4528, 0.7525]]}, "structure_after_r2scan": {"lattice_angstrom": [[9.567, 5.524, 0.0], [-9.567, 5.524, 0.0], [0.0, 0.0, 47.803]], "sites_fractional": [["Ga", 0.9969, 0.4986, 0.5865], ["Ga", 0.1667, 0.8329, 0.5887], ["Ga", 0.0053, 0.0033, 0.5892], ["Ga", 0.1714, 0.3344, 0.5858], ["Ga", 0.3374, 0.6696, 0.5803], ["Ga", 0.3366, 0.163, 0.5846], ["Ga", 0.5081, 0.4969, 0.5859], ["Ga", 0.6591, 0.8223, 0.5905], ["Ga", 0.501, 0.9992, 0.5883], ["Ga", 0.6666, 0.3316, 0.5869], ["Ga", 0.8347, 0.668, 0.5843], ["Ga", 0.8335, 0.1681, 0.5881], ["N", 0.1663, 0.6639, 0.5739], ["N", 0.3322, 0.9933, 0.5734], ["N", 0.1683, 0.1684, 0.5726], ["N", 0.3391, 0.5015, 0.5739], ["N", 0.5047, 0.8333, 0.5729], ["N", 0.502, 0.33, 0.5724], ["N", 0.6683, 0.6681, 0.5726], ["N", 0.8308, 0.9958, 0.5774], ["N", 0.6669, 0.164, 0.5733], ["N", 0.8342, 0.499, 0.5723], ["N", 0.0049, 0.8392, 0.5735], ["N", 0.0054, 0.3362, 0.5739], ["Ga", 0.1648, 0.6666, 0.5322], ["Ga", 0.3332, 0.9984, 0.5329], ["Ga", 0.1662, 0.1659, 0.5324], ["Ga", 0.3342, 0.4988, 0.532], ["Ga", 0.5032, 0.8359, 0.5322], ["Ga", 0.5008, 0.3327, 0.5322], ["Ga", 0.6672, 0.668, 0.5325], ["Ga", 0.8328, 0.9988, 0.5345], ["Ga", 0.6665, 0.1662, 0.5331], ["Ga", 0.8327, 0.4993, 0.5322], ["Ga", 0.0015, 0.8354, 0.533], ["Ga", 0.0003, 0.3336, 0.5328], ["N", 0.0, 0.5, 0.5192], ["N", 0.1667, 0.8333, 0.5192], ["N", 0.0, 0.0, 0.5192], ["N", 0.1667, 0.3333, 0.5192], ["N", 0.3333, 0.6667, 0.5192], ["N", 0.3333, 0.1667, 0.5192], ["N", 0.5, 0.5, 0.5192], ["N", 0.6667, 0.8333, 0.5192], ["N", 0.5, 0.0, 0.5192], ["N", 0.6667, 0.3333, 0.5192], ["N", 0.8333, 0.6667, 0.5192], ["N", 0.8333, 0.1667, 0.5192], ["Ga", 0.0, 0.5, 0.4783], ["Ga", 0.1667, 0.8333, 0.4783], ["Ga", 0.0, 0.0, 0.4783], ["Ga", 0.1667, 0.3333, 0.4783], ["Ga", 0.3333, 0.6667, 0.4783], ["Ga", 0.3333, 0.1667, 0.4783], ["Ga", 0.5, 0.5, 0.4783], ["Ga", 0.6667, 0.8333, 0.4783], ["Ga", 0.5, 0.0, 0.4783], ["Ga", 0.6667, 0.3333, 0.4783], ["Ga", 0.8333, 0.6667, 0.4783], ["Ga", 0.8333, 0.1667, 0.4783], ["N", 0.1667, 0.6667, 0.4649], ["N", 0.3333, 1.0, 0.4649], ["N", 0.1667, 0.1667, 0.4649], ["N", 0.3333, 0.5, 0.4649], ["N", 0.5, 0.8333, 0.4649], ["N", 0.5, 0.3333, 0.4649], ["N", 0.6667, 0.6667, 0.4649], ["N", 0.8333, 1.0, 0.4649], ["N", 0.6667, 0.1667, 0.4649], ["N", 0.8333, 0.5, 0.4649], ["N", 0.0, 0.8333, 0.4649], ["N", 1.0, 0.3333, 0.4649], ["Ga", 0.1667, 0.6667, 0.4239], ["Ga", 0.3333, 1.0, 0.4239], ["Ga", 0.1667, 0.1667, 0.4239], ["Ga", 0.3333, 0.5, 0.4239], ["Ga", 0.5, 0.8333, 0.4239], ["Ga", 0.5, 0.3333, 0.4239], ["Ga", 0.6667, 0.6667, 0.4239], ["Ga", 0.8333, 1.0, 0.4239], ["Ga", 0.6667, 0.1667, 0.4239], ["Ga", 0.8333, 0.5, 0.4239], ["Ga", 0.0, 0.8333, 0.4239], ["Ga", 1.0, 0.3333, 0.4239], ["N", 0.0, 0.5, 0.4106], ["N", 0.1667, 0.8333, 0.4106], ["N", 0.0, 0.0, 0.4106], ["N", 0.1667, 0.3333, 0.4106], ["N", 0.3333, 0.6667, 0.4106], ["N", 0.3333, 0.1667, 0.4106], ["N", 0.5, 0.5, 0.4106], ["N", 0.6667, 0.8333, 0.4106], ["N", 0.5, 0.0, 0.4106], ["N", 0.6667, 0.3333, 0.4106], ["N", 0.8333, 0.6667, 0.4106], ["N", 0.8333, 0.1667, 0.4106], ["Ga", 0.0, 0.5, 0.3696], ["Ga", 0.1667, 0.8333, 0.3696], ["Ga", 0.0, 0.0, 0.3696], ["Ga", 0.1667, 0.3333, 0.3696], ["Ga", 0.3333, 0.6667, 0.3696], ["Ga", 0.3333, 0.1667, 0.3696], ["Ga", 0.5, 0.5, 0.3696], ["Ga", 0.6667, 0.8333, 0.3696], ["Ga", 0.5, 0.0, 0.3696], ["Ga", 0.6667, 0.3333, 0.3696], ["Ga", 0.8333, 0.6667, 0.3696], ["Ga", 0.8333, 0.1667, 0.3696], ["N", 0.1667, 0.6667, 0.3562], ["N", 0.3333, 1.0, 0.3562], ["N", 0.1667, 0.1667, 0.3562], ["N", 0.3333, 0.5, 0.3562], ["N", 0.5, 0.8333, 0.3562], ["N", 0.5, 0.3333, 0.3562], ["N", 0.6667, 0.6667, 0.3562], ["N", 0.8333, 1.0, 0.3562], ["N", 0.6667, 0.1667, 0.3562], ["N", 0.8333, 0.5, 0.3562], ["N", 0.0, 0.8333, 0.3562], ["N", 1.0, 0.3333, 0.3562], ["H", 0.3333, 1.0, 0.3349], ["H", 0.1667, 0.1667, 0.3349], ["H", 0.3333, 0.5, 0.3349], ["H", 0.5, 0.8333, 0.3349], ["H", 0.6667, 0.6667, 0.3349], ["H", 0.6667, 0.1667, 0.3349], ["H", 0.8333, 0.5, 0.3349], ["H", 0.0, 0.8333, 0.3349], ["H", 1.0, 0.3333, 0.3349], ["Ga", 0.9965, 0.5002, 0.9998], ["Ga", 0.1618, 0.8303, 0.0006], ["Ga", 0.0003, 0.9986, 0.0013], ["Ga", 0.1611, 0.3313, 0.0013], ["Ga", 0.3363, 0.6718, 0.9983], ["Ga", 0.3317, 0.1656, 0.9981], ["Ga", 0.4916, 0.4966, 0.9986], ["Ga", 0.663, 0.8343, 0.0001], ["Ga", 0.4991, 0.0004, 0.0001], ["Ga", 0.6648, 0.3335, 0.0006], ["Ga", 0.8272, 0.6656, 0.0017], ["Ga", 0.8287, 0.1669, 0.0024], ["N", 0.1656, 0.6648, 0.0124], ["N", 0.3297, 0.9996, 0.0122], ["N", 0.1662, 0.165, 0.0137], ["N", 0.3287, 0.5014, 0.0128], ["N", 0.4984, 0.8345, 0.0147], ["N", 0.4973, 0.3325, 0.0127], ["N", 0.6579, 0.6636, 0.0127], ["N", 0.8335, 0.0007, 0.0132], ["N", 0.6627, 0.1664, 0.0145], ["N", 0.8317, 0.5015, 0.014], ["N", 0.9962, 0.832, 0.0149], ["N", 0.9976, 0.3346, 0.0141], ["Ga", 0.1671, 0.6661, 0.0537], ["Ga", 0.3331, 0.0006, 0.0536], ["Ga", 0.1672, 0.1663, 0.0543], ["Ga", 0.3333, 0.5012, 0.0537], ["Ga", 0.4995, 0.8334, 0.0545], ["Ga", 0.4995, 0.3333, 0.0537], ["Ga", 0.6646, 0.666, 0.0539], ["Ga", 0.8333, 0.9997, 0.0543], ["Ga", 0.6655, 0.1663, 0.0547], ["Ga", 0.8334, 0.5002, 0.0545], ["Ga", 0.9997, 0.8332, 0.0549], ["Ga", 0.0003, 0.3341, 0.0546], ["N", 0.0, 0.5, 0.0677], ["N", 0.1667, 0.8333, 0.0677], ["N", 0.0, 0.0, 0.0677], ["N", 0.1667, 0.3333, 0.0677], ["N", 0.3333, 0.6667, 0.0677], ["N", 0.3333, 0.1667, 0.0677], ["N", 0.5, 0.5, 0.0677], ["N", 0.6667, 0.8333, 0.0677], ["N", 0.5, 0.0, 0.0677], ["N", 0.6667, 0.3333, 0.0677], ["N", 0.8333, 0.6667, 0.0677], ["N", 0.8333, 0.1667, 0.0677], ["Ga", 0.0, 0.5, 0.1087], ["Ga", 0.1667, 0.8333, 0.1087], ["Ga", 0.0, 0.0, 0.1087], ["Ga", 0.1667, 0.3333, 0.1087], ["Ga", 0.3333, 0.6667, 0.1087], ["Ga", 0.3333, 0.1667, 0.1087], ["Ga", 0.5, 0.5, 0.1087], ["Ga", 0.6667, 0.8333, 0.1087], ["Ga", 0.5, 0.0, 0.1087], ["Ga", 0.6667, 0.3333, 0.1087], ["Ga", 0.8333, 0.6667, 0.1087], ["Ga", 0.8333, 0.1667, 0.1087], ["N", 0.1667, 0.6667, 0.1221], ["N", 0.3333, 1.0, 0.1221], ["N", 0.1667, 0.1667, 0.1221], ["N", 0.3333, 0.5, 0.1221], ["N", 0.5, 0.8333, 0.1221], ["N", 0.5, 0.3333, 0.1221], ["N", 0.6667, 0.6667, 0.1221], ["N", 0.8333, 1.0, 0.1221], ["N", 0.6667, 0.1667, 0.1221], ["N", 0.8333, 0.5, 0.1221], ["N", 0.0, 0.8333, 0.1221], ["N", 1.0, 0.3333, 0.1221], ["Ga", 0.1667, 0.6667, 0.163], ["Ga", 0.3333, 1.0, 0.163], ["Ga", 0.1667, 0.1667, 0.163], ["Ga", 0.3333, 0.5, 0.163], ["Ga", 0.5, 0.8333, 0.163], ["Ga", 0.5, 0.3333, 0.163], ["Ga", 0.6667, 0.6667, 0.163], ["Ga", 0.8333, 1.0, 0.163], ["Ga", 0.6667, 0.1667, 0.163], ["Ga", 0.8333, 0.5, 0.163], ["Ga", 0.0, 0.8333, 0.163], ["Ga", 1.0, 0.3333, 0.163], ["N", 0.0, 0.5, 0.1764], ["N", 0.1667, 0.8333, 0.1764], ["N", 0.0, 0.0, 0.1764], ["N", 0.1667, 0.3333, 0.1764], ["N", 0.3333, 0.6667, 0.1764], ["N", 0.3333, 0.1667, 0.1764], ["N", 0.5, 0.5, 0.1764], ["N", 0.6667, 0.8333, 0.1764], ["N", 0.5, 0.0, 0.1764], ["N", 0.6667, 0.3333, 0.1764], ["N", 0.8333, 0.6667, 0.1764], ["N", 0.8333, 0.1667, 0.1764], ["Ga", 0.0, 0.5, 0.2173], ["Ga", 0.1667, 0.8333, 0.2173], ["Ga", 0.0, 0.0, 0.2173], ["Ga", 0.1667, 0.3333, 0.2173], ["Ga", 0.3333, 0.6667, 0.2173], ["Ga", 0.3333, 0.1667, 0.2173], ["Ga", 0.5, 0.5, 0.2173], ["Ga", 0.6667, 0.8333, 0.2173], ["Ga", 0.5, 0.0, 0.2173], ["Ga", 0.6667, 0.3333, 0.2173], ["Ga", 0.8333, 0.6667, 0.2173], ["Ga", 0.8333, 0.1667, 0.2173], ["N", 0.1667, 0.6667, 0.2307], ["N", 0.3333, 1.0, 0.2307], ["N", 0.1667, 0.1667, 0.2307], ["N", 0.3333, 0.5, 0.2307], ["N", 0.5, 0.8333, 0.2307], ["N", 0.5, 0.3333, 0.2307], ["N", 0.6667, 0.6667, 0.2307], ["N", 0.8333, 1.0, 0.2307], ["N", 0.6667, 0.1667, 0.2307], ["N", 0.8333, 0.5, 0.2307], ["N", 0.0, 0.8333, 0.2307], ["N", 1.0, 0.3333, 0.2307], ["H", 0.3333, 1.0, 0.252], ["H", 0.1667, 0.1667, 0.252], ["H", 0.3333, 0.5, 0.252], ["H", 0.5, 0.8333, 0.252], ["H", 0.6667, 0.6667, 0.252], ["H", 0.6667, 0.1667, 0.252], ["H", 0.8333, 0.5, 0.252], ["H", 0.0, 0.8333, 0.252], ["H", 1.0, 0.3333, 0.252], ["O", 0.7607, 0.3599, 0.86], ["O", 0.6884, 0.3287, 0.6243], ["Si", 0.9939, 0.1629, 0.8541], ["O", 0.2949, 0.4189, 0.8691], ["O", 0.217, 0.3308, 0.6247], ["Si", 0.9764, 0.8817, 0.7317], ["Si", 0.2932, 0.3078, 0.847], ["O", 0.861, 0.5278, 0.899], ["O", 0.399, 0.3988, 0.8226], ["O", 0.6756, 0.9071, 0.7569], ["Si", 0.2929, 0.8283, 0.8777], ["O", 0.8564, 0.7698, 0.7108], ["O", 0.427, 0.4318, 0.7676], ["O", 0.2843, 0.8789, 0.9092], ["Si", 0.825, 0.337, 0.6376], ["Si", 0.9824, 0.8216, 0.9512], ["Nd", 0.092, 0.6444, 0.9209], ["Si", 0.8088, 0.6486, 0.6871], ["O", 0.6515, 0.8563, 0.9624], ["O", 0.0512, 0.0492, 0.6269], ["O", 0.5464, 0.4931, 0.6225], ["O", 0.3782, 0.7434, 0.8754], ["O", 0.3273, 0.1833, 0.788], ["O", 0.832, 0.6948, 0.9636], ["O", 0.1645, 0.7444, 0.7288], ["O", 0.1313, 0.2278, 0.8337], ["Nd", 0.4951, 0.9614, 0.7707], ["O", 0.3628, 0.6762, 0.727], ["Si", 0.5223, 0.775, 0.8906], ["O", 0.131, 0.9571, 0.7169], ["O", 0.7725, 0.6447, 0.7924], ["O", 0.0828, 0.4846, 0.7183], ["Si", 0.9754, 0.6655, 0.6368], ["O", 0.5189, 0.3193, 0.7252], ["Si", 0.5711, 0.6138, 0.644], ["O", 0.1284, 0.7753, 0.6253], ["O", 0.538, 0.6472, 0.9002], ["O", 0.3269, 0.1871, 0.959], ["O", 0.9465, 0.6739, 0.6696], ["O", 0.8832, 0.1581, 0.7755], ["O", 0.5968, 0.7564, 0.6277], ["Si", 0.7513, 0.487, 0.7874], ["O", 0.9415, 0.0027, 0.7402], ["Si", 0.7292, 0.3483, 0.8943], ["Nd", 0.3022, 0.2065, 0.7383], ["Nd", 0.9286, 0.1041, 0.932], ["O", 0.6022, 0.3753, 0.9063], ["O", 0.8236, 0.9156, 0.9069], ["O", 0.8378, 0.1964, 0.9639], ["O", 0.1308, 0.7187, 0.8697], ["Si", 0.9153, 0.8014, 0.7917], ["O", 0.018, 0.8194, 0.8169], ["O", 0.275, 0.3045, 0.9169], ["Si", 0.8401, 0.0036, 0.7659], ["Si", 0.2505, 0.9034, 0.717], ["O", 0.8512, 0.675, 0.6217], ["O", 0.8682, 0.4746, 0.8052], ["O", 0.4852, 0.9589, 0.6243], ["O", 0.6918, 0.334, 0.9629], ["Si", 0.8255, 0.3299, 0.951], ["O", 0.7252, 0.2621, 0.7211], ["O", 0.3745, 0.9708, 0.8594], ["O", 0.5369, 0.8753, 0.9169], ["O", 0.1941, 0.3183, 0.7212], ["Si", 0.2002, 0.3743, 0.8968], ["Si", 0.0885, 0.3519, 0.7053], ["Nd", 0.7108, 0.6137, 0.9165], ["Si", 0.7979, 0.8714, 0.8743], ["O", 0.255, 0.2449, 0.6667], ["O", 0.9958, 0.9725, 0.9615], ["O", 0.9844, 0.8104, 0.7608], ["O", 0.146, 0.409, 0.6729], ["O", 0.2729, 0.8206, 0.7945], ["O", 0.1587, 0.4751, 0.9112], ["O", 0.1826, 0.5588, 0.8194], ["Si", 0.2048, 0.1696, 0.6358], ["O", 0.9745, 0.7869, 0.9191], ["O", 0.4485, 0.4629, 0.9606], ["O", 0.112, 0.8045, 0.9634], ["O", 0.5063, 0.9918, 0.9622], ["O", 0.9597, 0.5044, 0.6278], ["O", 0.9214, 0.9956, 0.8556], ["Si", 0.4384, 0.3479, 0.7942], ["O", 0.8919, 0.2109, 0.8407], ["O", 0.6699, 0.0553, 0.6857], ["O", 0.6505, 0.8754, 0.8674], ["O", 0.7474, 0.5003, 0.7015], ["Nd", 0.2689, 0.9962, 0.8203], ["O", 0.8652, 0.2283, 0.6242], ["Si", 0.1995, 0.621, 0.7344], ["O", 0.4122, 0.5452, 0.6594], ["Nd", 0.3992, 0.1369, 0.903], ["O", 0.0494, 0.2233, 0.8868], ["O", 0.9685, 0.4749, 0.9609], ["O", 0.3665, 0.7141, 0.9605], ["Nd", 0.5216, 0.6576, 0.7536], ["O", 0.4276, 0.7191, 0.7874], ["O", 0.8229, 0.3036, 0.9178], ["Nd", 0.9962, 0.3628, 0.8011], ["Si", 0.264, 0.6693, 0.7953], ["O", 0.3268, 0.1533, 0.6224], ["O", 0.8647, 0.9164, 0.7914], ["O", 0.9306, 0.2216, 0.7034], ["Nd", 0.482, 0.8888, 0.6658], ["O", 0.6843, 0.6517, 0.669], ["O", 0.1607, 0.3007, 0.9631], ["O", 0.7917, 0.7243, 0.869], ["O", 0.605, 0.1659, 0.8913], ["Nd", 0.9093, 0.6107, 0.8517], ["Si", 0.2671, 0.3959, 0.658], ["Si", 0.6827, 0.3818, 0.7255], ["O", 0.8204, 0.3283, 0.6707], ["Nd", 0.6438, 0.1143, 0.8484], ["O", 0.3606, 0.0093, 0.74], ["Si", 0.5108, 0.8559, 0.9503], ["Si", 0.3087, 0.3216, 0.9506], ["O", 0.5966, 0.3769, 0.7985], ["Si", 0.7825, 0.2095, 0.695], ["O", 0.3181, 0.1859, 0.8592], ["O", 0.517, 0.0751, 0.809], ["O", 0.1702, 0.5739, 0.7675], ["O", 0.3161, 0.9106, 0.6871], ["O", 0.7595, 0.4627, 0.7544]]}, "definitions": "The barrier for holes is the channel's valence edge less the insulator's, and that for electrons is the insulator's conduction edge less the channel's. By our own rule, the glass's valence edge passes over one filled level for every 20 anions, which in oxides usually puts it 0.2 to 0.7 eV under the highest, and with nitrogen can put it further. Its conduction edge passes over up to as many empty levels that are spread over fewer than ten atoms.", "run_times": ["r²SCAN and HSE06 on the channel's crystal in our DFT code (4 atoms): 11 s on 16 vCPUs (Intel Xeon).", "melt, quench and vibrations of the glass with PET-MAD, 6 runs (114 atoms): 889 to 2,690 s each on 4 vCPUs (AMD EPYC, Intel Xeon).", "r²SCAN relaxation of the glass in our DFT code, 6 runs (114 atoms): 213 to 522 s each on 16 vCPUs (AMD EPYC, Intel Xeon).", "levels of the glass in our DFT code, once with HSE06 and twice with dielectric-dependent PBE0, 6 runs (114 atoms): 243 to 444 s each on 16 vCPUs (AMD EPYC, Intel Xeon).", "melt and quench of the insulator on the channel with PET-MAD, 10 runs (291 atoms): 892 to 2,633 s each on 16 vCPUs (AMD EPYC, Intel Xeon).", "r²SCAN relaxation of the stack in our DFT code, 10 runs (381 atoms): 456 to 817 s each on 16 vCPUs (AMD EPYC)."]}